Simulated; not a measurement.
{"formula": "Sr2AlGe3", "space_group": "Pnma", "property": "electric field gradients and quadrupole couplings", "method": {"name": "r²SCAN", "program": "dft", "known_error": "In our tests on 74 crystals, 83 quadrupole couplings of various elements lay typically 10% from the measured ones, and within 25% four times in five, though small ones can be far off."}, "notes": ["The gradients are for atoms at rest. Vzz is the tensor's principal value of largest size. A coupling is the size of eQVzz/h, for the isotope's tabulated quadrupole moment Q (Stone, IAEA, INDC(NDS)-0833, 2021). A site's number counts its element's sites in the structure's order."], "values": {"sites": {"Sr1": {"Vzz_1e21_V_per_m2": 1.68, "asymmetry": 0.72, "isotope": "87Sr", "quadrupole_coupling_size_MHz": 12.4, "highest_NQR_line_MHz": 1.97}, "Sr2": {"Vzz_1e21_V_per_m2": 2.23, "asymmetry": 0.4, "isotope": "87Sr", "quadrupole_coupling_size_MHz": 16.5, "highest_NQR_line_MHz": 2.71}, "Al": {"Vzz_1e21_V_per_m2": 1.34, "asymmetry": 0.06, "Vzz_axis": "towards a neighbouring Ge", "isotope": "27Al", "quadrupole_coupling_size_MHz": 4.74, "highest_NQR_line_MHz": 1.42}, "Ge1": {"Vzz_1e21_V_per_m2": 4.61, "asymmetry": 0.59, "isotope": "73Ge", "quadrupole_coupling_size_MHz": 21.8, "highest_NQR_line_MHz": 3.54}, "Ge2": {"Vzz_1e21_V_per_m2": 3.69, "asymmetry": 0.76, "isotope": "73Ge", "quadrupole_coupling_size_MHz": 17.5, "highest_NQR_line_MHz": 2.77}, "Ge3": {"Vzz_1e21_V_per_m2": 8.26, "asymmetry": 0.73, "isotope": "73Ge", "quadrupole_coupling_size_MHz": 39.2, "highest_NQR_line_MHz": 6.23}}}, "structure": {"cell": {"a": 7.22, "b": 4.427, "c": 19.268}, "sites": [["Sr", "4c", 0.1637, 0.25, 0.0784], ["Sr", "4c", 0.2158, 0.25, 0.3038], ["Al", "4c", 0.4654, 0.25, 0.9382], ["Ge", "4c", 0.1111, 0.25, 0.6889], ["Ge", "4c", 0.2145, 0.25, 0.4657], ["Ge", "4c", 0.4554, 0.25, 0.6947]], "relaxed_in": "r²SCAN", "starting_structure": "a calculated one from the Alexandria database"}, "ground_state": {"method": "r²SCAN", "program": "dft", "energy_above_hull_meV_per_atom": 6, "magnetic_order": "none"}, "notes_on_the_results": {"notes": ["Among the atoms of Al, Vzz lies along 2 different directions.", "By Löwdin's projections, Al's p orbital along the axis of Vzz holds 0.61 electrons, and the two across it 0.65 each on average. These counts move charge from anions to cations, so they compare only between sites with like neighbours, and to about 0.03 electron. In our tests an imbalance of under 0.2 electron followed the gradient poorly.", "At Sr1, Sr2, Ge1, Ge2 and Ge3, a coarser mesh of k-points may change the gradient by up to a quarter, or by 0.04 × 10²¹ V/m² where it is small."]}, "run_times": {"this_property": ["r²SCAN single point with electric field gradients, 2 runs (24 atoms): 15 s (144 k-points) and 43 s (308 k-points) on 16 vCPUs.", "r²SCAN single point (24 atoms, 144 k-points): 41 s on 16 vCPUs (Intel Xeon).", "Together these used 26 vCPU-minutes."]}}